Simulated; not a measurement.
{"formula": "HfMn4In", "space_group": "F-43m", "property": "magnetic moments under pressure", "method": {"name": "r²SCAN, from cells of slightly less and more volume with the shape and atoms relaxed, at 0 K", "program": "dft", "known_error": "In our tests of r²SCAN on three strongly magnetic metals, the net moment's fall with pressure was within 12% of the measured one in two of them, but three times too small in YFe₂, and in 29 crystals whose d ln m/d ln V was 1 or more, another meta-GGA found no magnetic order in half, and typically differed by a factor of two in the rest."}, "notes": ["r²SCAN can give V, Cr or Mn moments that are too large, or that the real metal lacks, and may then make it far too soft. In one test, on ten metals in which a third or more of the atoms were of those elements and had at least 1 μB, three bulk moduli were 24 to 43% below the measured ones, and the rest within 18%.", "The values leave out spin–orbit coupling.", "The remaining notes are on the crystal's structure and ground state.", "r²SCAN can give a metal moments that are too large, or that the real one lacks, and can choose the wrong order.", "r²SCAN's large moments on Mn made several metals' volumes over 5% too large in our tests."], "caution": "The crystal's structure or ground state is in some doubt; see the notes after the results.", "structure": {"cell": {"a": 7.279}, "sites": [["Hf", "4a", 0, 0, 0], ["Mn", "16e", 0.6245, 0.6245, 0.6245], ["In", "4c", 0.25, 0.25, 0.25]], "relaxed_in": "r²SCAN", "starting_structure": "a guess, made by putting other elements into a known structure and scaling its cell"}, "values": {"log_moment_slope_with_log_volume": 1.33, "hydrostatic_bulk_modulus_GPa": 64.5}, "ground_state": {"method": "r²SCAN", "program": "dft", "energy_above_hull_meV_per_atom": 29, "magnetic_order": "antiferromagnetic"}, "notes_on_the_results": {"notes": ["With 2% less and more volume (steps of 0.02 in ln V), and the shape and atoms relaxed, in the same magnetic order, the pressure changes by +1.23 and −1.35 GPa, which is a bulk modulus of 64.5 GPa.", "The integral of the spin density's size, which is 2.41 μB per atom, changes by −2.89% when squeezed and by +2.43% when stretched, so d ln m/d ln V is 1.33.", "The remaining notes are on the crystal's structure and ground state.", "In its magnetic order, a distortion strains the crystal by up to 0.6% and shifts atoms by up to 0.03 Å, which is averaged out in the structure that is given."]}, "run_times": {"this_property": ["r²SCAN relaxation in a fixed cell, 5 runs (12 atoms, 490 k-points, spin-polarised): from 30 s to 79 s (both of those: 2 steps) on 16 vCPUs, summing to 4.0 min."]}}